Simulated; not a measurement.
{"formula": "AlWO4", "space_group": "C2/m", "property": "thermal expansion", "method": {"name": "the quasi-harmonic approximation to first order (Grüneisen's relation), by finite displacements in r²SCAN+U", "program": "The DFT code for the forces and stresses, with our own scripts for the phonons and their sums", "known_error": "In our test of r²SCAN on 31 insulators without moments, mostly simple and all bonded in three dimensions, which left out unsettled results, the mean coefficient near 300 K was typically 9% from the measured one, and nine in ten were within 20%."}, "notes": ["Wavevectors q are in the reciprocal axes of the conventional cell.", "The values leave out spin–orbit coupling.", "The remaining notes are on the crystal's structure and ground state.", "In our tests on oxides, the gap in r²SCAN with a U missed measured ones by 0.5 eV on average, and was about as often too wide as too narrow."], "values": {"mean_linear_expansion_at_300_K_1e-6_per_K": null}, "structure": {"cell": {"a": 9.114, "b": 5.726, "c": 4.563, "beta": 92.34}, "sites": [["Al", "4i", 0.2393, 0, 0.5107], ["W", "4g", 0, 0.272, 0], ["O", "4i", 0.0972, 0, 0.8008], ["O", "4i", 0.3849, 0, 0.2219], ["O", "8j", 0.1506, 0.2544, 0.3028]], "relaxed_in": "r²SCAN+U (U = 3 eV on W)", "starting_structure": "a measured one from the Crystallography Open Database"}, "ground_state": {"method": "r²SCAN+U", "program": "dft", "energy_above_hull_meV_per_atom": 0, "magnetic_order": "none"}, "notes_on_the_results": {"notes": ["The expansion isn't settled, since its modes vary too much over the zone: a set of wavevectors and a finer one give mean linear coefficients of 4.0 and 4.1 × 10⁻⁶/K, and differ by up to 1.2 in one direction. The numbers that follow may be far off, and aren't counted as results. The phonons are frozen waves at 2 special wavevectors, in supercells of up to 24 atoms, with the crystal pulled and pushed by up to 0.8%. As a check, a set that samples the zone more coarsely (one special wavevector, in a supercell of 24 atoms) gives a mean coefficient of 4.0 × 10⁻⁶/K and a mean Grüneisen parameter of 1.06, both at 300 K. In one direction the two sets' coefficients differ by up to 1.2 × 10⁻⁶/K. Both sets were chosen by the learned potential PET-OMAD, which gives 5.8 × 10⁻⁶/K for the mean coefficient at 300 K, on a structure that the potential relaxed and DFT didn't.", "At 300 K the mean linear coefficient is 4.1 × 10⁻⁶/K: 3.3 along a, 5.6 along b and 3.4 along c. The mean coefficient is 2.7 at 200 K, 4.9 at 400 K, 5.4 at 500 K, 5.8 at 700 K, 6.1 at 1000 K and 6.3 at 1300 K, and averages 5.6 from 300 to 1000 K. The modes and the stiffness are kept as at 0 K, so above 300 K a real crystal's coefficient usually rises further than these do. At 100 K these wavevectors give 0.8, which may be far off, since they stand poorly for the lowest modes.", "At 300 K the coefficient is the mean Grüneisen parameter, 1.09, times the heat capacity, 2.86 J/(K cm³), over three times the bulk modulus, 255.5 GPa by Reuss's bound, all at the volume that zero-point motion gives at 0 K. The first two multiply to the thermal pressure coefficient, by which the pressure rises at fixed volume: 3.11 MPa/K. The full quasi-harmonic approximation, which lets the crystal soften as it swells and here, as a simplification, takes each frequency as a straight line in the strain, gives 4.1 × 10⁻⁶/K, and in insulators tends to overshoot.", "The lowest third of the modes, at 230 cm⁻¹ on average and with 45% of their kinetic energy on W, have a Grüneisen parameter of 0.63, and add 1.0 × 10⁻⁶/K to the mean coefficient. For the middle third (428 cm⁻¹, 62% on O) those are 1.30 and 1.7, and for the highest (667 cm⁻¹, 93% on O) 1.65 and 1.4. In the coarser set of wavevectors the parameters differ from these by up to 0.22, and the frequencies by up to 4%. Modes with a negative Grüneisen parameter cancel 2% of what the rest adds. In the coarser set that share is 5%.", "In so low a symmetry the expansion's principal directions needn't be the cell's axes. The three principal coefficients are 2.7, 3.9 and 5.6 × 10⁻⁶/K at 300 K. The lowest lies at 44° to a, 90° to b and 48° to c, and the highest at 90° to a, 0° to b and 90° to c. At that rate β changes by +0.07° for each 1000 K.", "Zero-point motion changes the static crystal's volume by +0.69%, and warming to 300 K by a further +0.16%, which makes 10.00 Å³ per atom. That takes the bulk modulus from the static crystal's 262.6 GPa to 253.8. The heat capacity at 300 K is 17.2 J/(K·mol of atoms) at constant volume, and 17.3 at constant pressure.", "The calculated modes' frequencies follow, in cm⁻¹ at the volume of 0 K, with each one's Grüneisen parameter under an even pressure in brackets. At q = (1/2, 1/2, 0), which stands for 50.0% of the zone: 122 (1.06), 139 (0.91), 141 (0.64), 153 (0.90), 187 (0.95), 230 (0.50), 243 (−0.27), 252 (−0.74), 296 (0.33), 317 (0.49), 323 (0.98), 330 (0.51), 340 (1.72), 359 (1.63), 388 (0.80), 390 (1.04), 402 (2.21), 408 (1.64), 437 (1.12), 447 (1.11), 476 (1.61), 482 (1.21), 494 (1.05), 515 (1.63), 517 (1.52), 551 (1.91), 556 (1.57), 562 (1.33), 611 (2.07), 613 (1.96), 643 (1.89), 732 (1.69), 760 (1.66), 771 (1.24), 852 (1.37), 861 (1.41). At q = (1/2, 1/2, 1/2), which stands for 50.0% of the zone: 137 (0.95), 145 (0.86), 150 (0.58), 158 (0.62), 178 (0.92), 229 (1.12), 260 (−0.21), 265 (0.00), 277 (0.91), 293 (0.47), 350 (0.72), 353 (0.85), 359 (1.17), 364 (0.91), 366 (0.65), 370 (0.26), 420 (1.82), 421 (1.50), 426 (1.79), 434 (1.66), 467 (1.57), 486 (1.14), 498 (1.70), 522 (1.21), 524 (1.58), 534 (1.43), 543 (1.60), 574 (1.47), 584 (2.14), 589 (2.13), 664 (1.67), 674 (1.94), 758 (1.58), 824 (1.53), 848 (1.37), 851 (1.31).", "In DFT the crystal has no imaginary mode at the wavevectors that were calculated for these numbers, near the volume that zero-point motion gives it. It is stable throughout the zone in the learned potential PET-OMAD, on a structure that the potential relaxed and DFT didn't. But in the learned potentials PET-MAD and PET-OMat, which relax the structure in place of DFT, the crystal has imaginary modes of 35i and 51i cm⁻¹ at rest or under a slight strain. None of the distortions that DFT tried, which a separate search in learned potentials chose and which were frozen in with nothing relaxed, lowers its energy by as much as 0.3 meV per atom. If it has a very soft mode after all, so few wavevectors miss what that adds. Left out are defects, melting and other changes of phase, and any anharmonicity beyond the modes' shift with strain.", "A separate calculation of its harmonic spectrum, by frozen waves, found no imaginary mode at its own wavevectors."]}, "run_times": {"this_property": ["The learned potential PET-OMAD, relaxation, and quasi-harmonic phonons in supercells (12-atom unit cell): 3.5 min on 4 vCPUs (AMD EPYC).", "The learned potential PET-MAD, relaxation, and quasi-harmonic phonons in supercells (12-atom unit cell): 4.4 min on 4 vCPUs (AMD EPYC).", "The learned potential PET-OMat, relaxation, and quasi-harmonic phonons in supercells (12-atom unit cell): 3.5 min on 4 vCPUs (AMD EPYC).", "The learned potential PET-MAD, search for soft phonons and shears in small supercells, with nothing relaxed (12-atom unit cell, 6 irreducible q-points): 43 s on 4 vCPUs (AMD EPYC).", "The learned potential PET-OMat, search for soft phonons and shears in small supercells, with nothing relaxed (12-atom unit cell, 6 irreducible q-points): 35 s on 4 vCPUs (AMD EPYC).", "r²SCAN+U single point, 53 runs (12 atoms): from 10 s to 16 s (both of those: 192 k-points) on 4 vCPUs (Intel Xeon), summing to 11 min.", "r²SCAN+U single point, 381 runs: from 9 s (24 atoms, 160 k-points) to 54 s (24 atoms, 120 k-points) on 16 vCPUs, summing to 2.8 h.", "Together these used 46 vCPU-hours."]}}